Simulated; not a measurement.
{"formula": "SrIrIn6", "space_group": "Pmma", "property": "surface energy and work function", "of": {"face": "(0 0 1)", "terminations": ["Sr, with 2 In at 0.78 Å beneath it as cut", "In, with 2 In at 1.08 Å beneath it as cut"]}, "method": {"name": "r²SCAN on a slab", "program": "dft", "known_error": "In our r²SCAN tests, work functions were 0.2 eV too low on average and up to 0.7 (37 faces of 16 crystals), and five elements' mean surface energies within 21% of measurement; compounds' are untested."}, "notes": ["The surface stress is rough: in our test on one face of a metal, it went from 0.8 to 1.9 N/m with the mesh and the thickness.", "The cut breaks 16.0 In–In (3.02 to 3.31 Å), 13.4 Sr–In (3.27 to 3.76 Å) and 2.7 Ir–In (2.72 Å) bonds per nm², for the two new faces together.", "The slab's two sides differ, so its energy and stress are their means, and any pair of numbers is in the order of the terminations.", "The slab is bare and stoichiometric. A learned potential (PET-OMat) chose its cut and starting positions, from which r²SCAN relaxed it, with its middle held. A reconstruction may have been missed, and no other thickness was tried.", "The values leave out spin–orbit coupling."], "structure": {"cell": {"a": 8.554, "b": 4.376, "c": 10.613}, "sites": [["Sr", "2e", 0.25, 0, 0.2937], ["Ir", "2e", 0.25, 0, 0.8579], ["In", "2a", 0, 0, 0], ["In", "2d", 0, 0.5, 0.5], ["In", "2e", 0.25, 0, 0.6021], ["In", "2f", 0.25, 0.5, 0.0428], ["In", "4j", 0.0612, 0.5, 0.7802]], "relaxed_in": "r²SCAN", "starting_structure": "a calculated one from the Open Quantum Materials Database", "slab": {"atoms": 16, "thickness_A": 10.6, "surface_cell": {"a": 4.38, "b": 8.55, "gamma": 90.0}}}, "values": {"mean_surface_energy_J_per_m2": 0.83, "work_function_eV": [3.16, 4.25], "mean_tensile_surface_stress_averaged_over_directions_N_per_m": 1.3, "outer_atoms_move_out_from_slab_middle_A": [{"Sr": -0.13}, {"In": 0.23}]}, "ground_state": {"method": "r²SCAN", "program": "dft", "energy_above_hull_meV_per_atom": 0, "magnetic_order": "none"}, "notes_on_the_results": {"notes": ["Another cut of this face gives 0.78 J/m², as the mean of its two sides.", "Another cut of this face gives 0.79 J/m²."]}, "run_times": {"this_property": ["The learned potential PET-OMat, first guess at the structure, which DFT may not use (16 atoms): 16 s on 4 vCPUs (AMD EPYC).", "The learned potential PET-OMat, screening and relaxations of candidate slabs, 3 runs (at most 112 atoms): from 48 s (1 face) to 6.3 min (13 faces) on 16 vCPUs (AMD EPYC), summing to 7.9 min.", "r²SCAN relaxation in a fixed cell, 8 runs (cell with vacuum): from 29 s (16 atoms, 45 k-points, 5 steps) to 3.8 min (64 atoms, 20 k-points, 7 steps) on 16 vCPUs (AMD EPYC), summing to 13 min.", "r²SCAN single point, 12 runs: from 17 s (16 atoms, 637 k-points) to 3.1 min (64 atoms, 42 k-points, cell with vacuum) on 16 vCPUs (AMD EPYC), summing to 12 min.", "Together these used 8.8 vCPU-hours.", "These runs were for 8 cuts of its faces together."]}}